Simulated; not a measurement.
{"material": "amorphous Be₀.₈Al₀.₂O₁.₁ on 4H-SiC", "family": "amorphous insulators on GaN and silicon carbide", "design": {"channel": "4H-SiC", "host": "Be", "guest": "Al", "share": 0.2, "nitrogen": 0}, "what": "one cell of amorphous Be₀.₈Al₀.₂O₁.₁", "formula": "Al14Be56O77", "method": "Quenched from the melt with the learned potential PET-MAD, which also gave the vibrations, and relaxed with its cell in r²SCAN (our DFT code). The gap with vibrations is from one snapshot, so its difference from the gap at rest is noisy. A gap is at Γ. It passes over one filled level for every 20 anions, and up to as many empty ones that are spread over fewer than ten atoms. The optical permittivity is from r²SCAN in VASP.", "check_against_measurements": {"summary": "Barriers for holes were compared with 18 photoemission values from three groups, mostly of simple oxides on GaN. A change of insulator within one group's values was 0.63 eV off, against 1.03 eV for predicting no change, but among the metal oxides alone it was hardly better than predicting no change. Barriers for electrons failed the same check (1.6 eV off, no better than no change), and oxynitrides, the interface's own dipole and the other properties are unchecked.", "properties": {"barrier for holes": {"bar": "missed, with an error in a change of 0.63 eV, where 0.5 was allowed and predicting no change gives 1.03", "least_change_taken_as_resolved": "0.65 eV"}}, "failed": {"barrier for electrons": "an error in a change of 1.63 eV, against a bar of 0.50 and 1.60 for predicting no change"}}, "known_limit": "Against 12 measured cases on GaN and SiC, ten of this method's conduction edges were within about 0.8 eV, as often high as low. MgO's was about 3 eV too low, and that of an oxide of Al and Ti 1.5 eV too high. So a change in the barrier for electrons between insulators was no better than predicting none.", "caveats": ["By our own rule, a cell is partly crystallised if its cations' strongest Bragg peak is over half a perfect crystal's. Glassy ones have 0.15 to 0.4 of it, and some lie between.", "The hybrid's gaps of these glasses can miss those of real films by about 2 eV either way. Silica's is 9.9 eV against a measured 8.9 (Afanas'ev and Stesmans, 2000), and MgO's barriers on GaN are 2.3 eV for holes and 0.1 for electrons, against a measured 1.2 and 2.8 (Supardan and colleagues, 2019)."], "quench_ps": 15.0, "partly_crystallised": false, "density_g_cm3": 2.47, "optical_permittivity_zz": 2.624, "gap_ev": {"r2scan": 5.059, "hse06": 6.194, "dielectric_dependent_pbe0": 8.258, "dielectric_dependent_pbe0_with_vibrations": 7.944}, "cations": {"Al": {"anions_around": 4.143, "median_bond_angstrom": 1.776}, "Be": {"anions_around": 3.464, "median_bond_angstrom": 1.596}}, "largest_force_left_ev_angstrom": 0.06, "structure_from_learned_potential": {"lattice_angstrom": [[11.232, 0.0, 0.0], [0.0, 11.232, 0.0], [0.0, 0.0, 11.232]], "sites_fractional": [["Be", 0.0568, 0.5312, 0.1539], ["Be", 0.2629, 0.9699, 0.5811], ["O", 0.1552, 0.5968, 0.4964], ["O", 0.6161, 0.9468, 0.6106], ["O", 0.5773, 0.5136, 0.9566], ["O", 0.0742, 0.8424, 0.126], ["O", 0.9413, 0.6939, 0.8788], ["O", 0.1753, 0.983, 0.6828], ["O", 0.5864, 0.902, 0.8276], ["Be", 0.0607, 0.1427, 0.32], ["Be", 0.9861, 0.2094, 0.8018], ["Al", 0.1158, 0.9222, 0.3741], ["O", 0.6734, 0.3251, 0.8638], ["Al", 0.9181, 0.3753, 0.9762], ["Be", 0.9148, 0.6295, 0.0003], ["Be", 0.2801, 0.8021, 0.7706], ["O", 0.2687, 0.4472, 0.3582], ["O", 0.2707, 0.1873, 0.7059], ["O", 0.3942, 0.0262, 0.5878], ["Be", 0.7366, 0.3159, 0.3136], ["O", 0.8087, 0.9072, 0.8949], ["O", 0.1154, 0.5413, 0.881], ["Be", 0.9885, 0.7763, 0.2189], ["O", 0.7669, 0.1827, 0.297], ["Be", 0.8816, 0.6071, 0.7784], ["Be", 0.843, 0.3677, 0.5324], ["O", 0.6777, 0.9501, 0.3154], ["O", 0.8175, 0.3212, 0.658], ["Al", 0.2288, 0.5324, 0.9863], ["Be", 0.3719, 0.7761, 0.0082], ["Al", 0.7067, 0.4002, 0.7321], ["O", 0.0185, 0.0381, 0.4244], ["O", 0.1651, 0.029, 0.2587], ["Be", 0.4537, 0.0839, 0.4688], ["Be", 0.9232, 0.8381, 0.8805], ["Be", 0.4827, 0.61, 0.9007], ["Be", 0.0804, 0.8817, 0.7244], ["Be", 0.9818, 0.3488, 0.2043], ["O", 0.9608, 0.8954, 0.6341], ["Al", 0.8124, 0.545, 0.1777], ["O", 0.3467, 0.5671, 0.8839], ["Be", 0.5572, 0.7918, 0.1101], ["Be", 0.8689, 0.7935, 0.6124], ["Be", 0.7936, 0.0382, 0.8831], ["O", 0.8718, 0.8237, 0.2771], ["Be", 0.6738, 0.0544, 0.5493], ["Be", 0.3823, 0.2359, 0.8362], ["Be", 0.5735, 0.3745, 0.9468], ["O", 0.4716, 0.8509, 0.46], ["Be", 0.5347, 0.2463, 0.1547], ["Be", 0.916, 0.4729, 0.3547], ["O", 0.8036, 0.0888, 0.5823], ["Be", 0.5647, 0.0442, 0.8557], ["O", 0.7012, 0.7408, 0.424], ["Be", 0.69, 0.8421, 0.9404], ["Be", 0.2852, 0.3184, 0.6684], ["Be", 0.1753, 0.7488, 0.1222], ["Be", 0.0776, 0.654, 0.8047], ["O", 0.0484, 0.4528, 0.2886], ["O", 0.4456, 0.5239, 0.191], ["Be", 0.4811, 0.9056, 0.5876], ["O", 0.8466, 0.1523, 0.8204], ["O", 0.235, 0.8961, 0.4718], ["O", 0.4879, 0.6976, 0.0248], ["Be", 0.6614, 0.0271, 0.0786], ["O", 0.1963, 0.43, 0.6933], ["Be", 0.6834, 0.6817, 0.7821], ["O", 0.0219, 0.4114, 0.0836], ["Be", 0.7912, 0.9255, 0.235], ["Be", 0.1936, 0.152, 0.9566], ["O", 0.6719, 0.0902, 0.9369], ["O", 0.0071, 0.1591, 0.66], ["O", 0.1618, 0.2379, 0.3551], ["O", 0.5347, 0.6755, 0.7796], ["O", 0.4, 0.8086, 0.6752], ["Be", 0.7028, 0.6104, 0.4011], ["O", 0.0969, 0.1392, 0.8553], ["Be", 0.1506, 0.3752, 0.3464], ["O", 0.1659, 0.6115, 0.1097], ["Be", 0.6709, 0.8793, 0.7126], ["Be", 0.3434, 0.8225, 0.429], ["O", 0.1565, 0.0416, 0.0282], ["O", 0.8054, 0.0191, 0.131], ["O", 0.7556, 0.7707, 0.6951], ["Be", 0.3775, 0.742, 0.2352], ["O", 0.2766, 0.4125, 0.0701], ["Al", 0.6333, 0.1012, 0.3108], ["O", 0.5917, 0.4195, 0.6279], ["O", 0.5937, 0.5278, 0.4137], ["O", 0.9883, 0.2064, 0.2178], ["Be", 0.321, 0.489, 0.7664], ["O", 0.3591, 0.2609, 0.1989], ["O", 0.6582, 0.5703, 0.1684], ["O", 0.3056, 0.7905, 0.1251], ["O", 0.9115, 0.7064, 0.5142], ["O", 0.356, 0.8245, 0.8839], ["O", 0.1549, 0.7547, 0.7464], ["O", 0.5125, 0.775, 0.2381], ["O", 0.0845, 0.7707, 0.3347], ["Be", 0.7106, 0.5671, 0.9325], ["O", 0.4678, 0.1234, 0.8006], ["Be", 0.538, 0.5759, 0.0854], ["O", 0.9429, 0.4517, 0.4916], ["Be", 0.145, 0.118, 0.7185], ["O", 0.8434, 0.3975, 0.241], ["Be", 0.3819, 0.1054, 0.6982], ["Al", 0.3307, 0.4216, 0.2162], ["Be", 0.3588, 0.295, 0.0487], ["O", 0.5869, 0.1184, 0.4625], ["O", 0.4006, 0.3654, 0.7714], ["O", 0.8278, 0.5134, 0.0006], ["O", 0.8296, 0.2534, 0.0288], ["Al", 0.5725, 0.4814, 0.2679], ["O", 0.3593, 0.3559, 0.5536], ["O", 0.708, 0.7044, 0.9227], ["O", 0.3786, 0.5583, 0.6377], ["O", 0.8287, 0.5898, 0.3367], ["O", 0.311, 0.7142, 0.3524], ["Be", 0.8443, 0.1854, 0.677], ["O", 0.3046, 0.2205, 0.948], ["Be", 0.1355, 0.9664, 0.135], ["O", 0.3887, 0.0775, 0.357], ["Al", 0.2752, 0.4897, 0.5259], ["O", 0.5807, 0.115, 0.1624], ["Be", 0.4546, 0.4095, 0.6442], ["O", 0.5998, 0.3311, 0.2548], ["Al", 0.2806, 0.1541, 0.2883], ["Al", 0.8477, 0.1649, 0.1638], ["Al", 0.591, 0.8299, 0.3632], ["O", 0.9931, 0.5702, 0.7055], ["O", 0.5, 0.3057, 0.0333], ["O", 0.9869, 0.3494, 0.8368], ["Al", 0.0051, 0.5853, 0.5486], ["Be", 0.475, 0.8165, 0.8072], ["O", 0.9431, 0.6369, 0.1379], ["Be", 0.4407, 0.6724, 0.6763], ["Be", 0.842, 0.7341, 0.3863], ["Be", 0.1803, 0.6866, 0.39], ["O", 0.6307, 0.8893, 0.0594], ["Al", 0.9535, 0.0383, 0.5687], ["Be", 0.7448, 0.2161, 0.9166], ["O", 0.0333, 0.9089, 0.8572], ["Be", 0.6308, 0.4225, 0.4969], ["Be", 0.0777, 0.4491, 0.7791], ["Be", 0.0824, 0.0135, 0.9171], ["O", 0.7545, 0.5473, 0.7795], ["O", 0.738, 0.3584, 0.4476]]}, "structure_after_r2scan": {"lattice_angstrom": [[11.188, 0.042, 0.169], [0.042, 11.158, 0.228], [0.169, 0.228, 11.396]], "sites_fractional": [["Be", 0.0491, 0.5345, 0.1406], ["Be", 0.27, 0.9711, 0.588], ["O", 0.152, 0.5975, 0.4967], ["O", 0.6182, 0.9465, 0.6083], ["O", 0.5752, 0.5128, 0.959], ["O", 0.0757, 0.8483, 0.1355], ["O", 0.9414, 0.6905, 0.8709], ["O", 0.181, 0.9815, 0.6894], ["O", 0.5863, 0.9043, 0.827], ["Be", 0.056, 0.1483, 0.3217], ["Be", 0.9868, 0.2075, 0.803], ["Al", 0.1245, 0.9322, 0.3848], ["O", 0.6729, 0.3258, 0.8634], ["Al", 0.9205, 0.3737, 0.9731], ["Be", 0.9046, 0.6259, 0.9921], ["Be", 0.2799, 0.8056, 0.7746], ["O", 0.2635, 0.4472, 0.3588], ["O", 0.2687, 0.188, 0.6995], ["O", 0.3989, 0.031, 0.5919], ["Be", 0.738, 0.3089, 0.3125], ["O", 0.8089, 0.9051, 0.8936], ["O", 0.1187, 0.5341, 0.873], ["Be", 0.9972, 0.8022, 0.241], ["O", 0.7661, 0.1754, 0.293], ["Be", 0.8814, 0.6052, 0.7759], ["Be", 0.8433, 0.3625, 0.529], ["O", 0.672, 0.9485, 0.3152], ["O", 0.8194, 0.3219, 0.6571], ["Al", 0.2256, 0.5307, 0.9807], ["Be", 0.3717, 0.7791, 0.0108], ["Al", 0.7087, 0.4024, 0.7306], ["O", 0.0204, 0.0443, 0.4279], ["O", 0.1754, 0.029, 0.2603], ["Be", 0.4561, 0.0938, 0.4738], ["Be", 0.9236, 0.8354, 0.8774], ["Be", 0.4813, 0.6096, 0.901], ["Be", 0.0841, 0.8802, 0.7279], ["Be", 0.9817, 0.3481, 0.1995], ["O", 0.9675, 0.8916, 0.6353], ["Al", 0.8095, 0.5426, 0.1769], ["O", 0.3477, 0.5666, 0.8805], ["Be", 0.5552, 0.7886, 0.1119], ["Be", 0.872, 0.7932, 0.6117], ["Be", 0.7933, 0.037, 0.8858], ["O", 0.87, 0.8261, 0.2841], ["Be", 0.6767, 0.0582, 0.5488], ["Be", 0.3933, 0.2418, 0.8445], ["Be", 0.5753, 0.3745, 0.9488], ["O", 0.4719, 0.85, 0.4652], ["Be", 0.5289, 0.2431, 0.1542], ["Be", 0.916, 0.4716, 0.3507], ["O", 0.8051, 0.0904, 0.5883], ["Be", 0.5645, 0.0447, 0.858], ["O", 0.6937, 0.7315, 0.4219], ["Be", 0.6898, 0.8392, 0.9403], ["Be", 0.2906, 0.32, 0.6685], ["Be", 0.1724, 0.7512, 0.1167], ["Be", 0.0781, 0.6509, 0.8021], ["O", 0.0454, 0.452, 0.2801], ["O", 0.444, 0.52, 0.191], ["Be", 0.484, 0.908, 0.5877], ["O", 0.8475, 0.1521, 0.8222], ["O", 0.2394, 0.9012, 0.4813], ["O", 0.4862, 0.6981, 0.0266], ["Be", 0.6597, 0.0246, 0.0795], ["O", 0.1976, 0.431, 0.6839], ["Be", 0.6842, 0.6829, 0.7824], ["O", 0.0219, 0.4096, 0.0775], ["Be", 0.7874, 0.9256, 0.2368], ["Be", 0.1946, 0.1517, 0.9526], ["O", 0.6699, 0.0893, 0.9375], ["O", 0.0085, 0.1567, 0.6619], ["O", 0.1575, 0.2392, 0.353], ["O", 0.5354, 0.678, 0.7808], ["O", 0.4006, 0.813, 0.6798], ["Be", 0.6983, 0.6028, 0.3944], ["O", 0.0985, 0.1362, 0.8552], ["Be", 0.1448, 0.3786, 0.3472], ["O", 0.1599, 0.6169, 0.0946], ["Be", 0.6722, 0.8825, 0.7121], ["Be", 0.3446, 0.8238, 0.436], ["O", 0.1626, 0.0376, 0.0261], ["O", 0.804, 0.0164, 0.1293], ["O", 0.7583, 0.7743, 0.6962], ["Be", 0.3732, 0.749, 0.2385], ["O", 0.2754, 0.4158, 0.0731], ["Al", 0.627, 0.1015, 0.3096], ["O", 0.5969, 0.4199, 0.6262], ["O", 0.592, 0.5165, 0.4085], ["O", 0.9875, 0.2038, 0.2151], ["Be", 0.3238, 0.4934, 0.7643], ["O", 0.359, 0.2606, 0.1985], ["O", 0.6558, 0.5684, 0.1666], ["O", 0.3032, 0.7936, 0.1274], ["O", 0.9052, 0.7045, 0.5136], ["O", 0.3532, 0.8261, 0.8863], ["O", 0.1581, 0.7531, 0.7484], ["O", 0.5091, 0.7755, 0.24], ["O", 0.0848, 0.7852, 0.3487], ["Be", 0.7091, 0.5627, 0.9306], ["O", 0.4678, 0.1261, 0.8019], ["Be", 0.5359, 0.5737, 0.0855], ["O", 0.9439, 0.449, 0.4864], ["Be", 0.1465, 0.1174, 0.7182], ["O", 0.8416, 0.3944, 0.2393], ["Be", 0.3828, 0.1096, 0.7005], ["Al", 0.3259, 0.4211, 0.2171], ["Be", 0.3547, 0.2968, 0.05], ["O", 0.5904, 0.1229, 0.462], ["O", 0.4003, 0.3665, 0.7686], ["O", 0.8246, 0.5061, 0.9916], ["O", 0.8303, 0.2497, 0.026], ["Al", 0.5689, 0.4737, 0.2668], ["O", 0.3689, 0.3626, 0.5531], ["O", 0.7082, 0.7014, 0.921], ["O", 0.3814, 0.5637, 0.6382], ["O", 0.8273, 0.5874, 0.3331], ["O", 0.3094, 0.7214, 0.3581], ["Be", 0.847, 0.1852, 0.6801], ["O", 0.3024, 0.2274, 0.9482], ["Be", 0.1461, 0.9682, 0.1397], ["O", 0.3929, 0.0867, 0.3642], ["Al", 0.2731, 0.4911, 0.5303], ["O", 0.5781, 0.1116, 0.1624], ["Be", 0.4587, 0.4163, 0.6419], ["O", 0.5977, 0.3228, 0.2544], ["Al", 0.2811, 0.155, 0.2924], ["Al", 0.8483, 0.1611, 0.1608], ["Al", 0.5863, 0.8258, 0.3626], ["O", 0.9926, 0.5673, 0.7023], ["O", 0.4975, 0.3016, 0.0308], ["O", 0.9884, 0.3466, 0.8343], ["Al", 0.0, 0.5815, 0.5467], ["Be", 0.4743, 0.8193, 0.8084], ["O", 0.9346, 0.6285, 0.1237], ["Be", 0.4426, 0.6763, 0.6788], ["Be", 0.836, 0.7302, 0.389], ["Be", 0.1786, 0.694, 0.3966], ["O", 0.63, 0.8863, 0.058], ["Al", 0.9559, 0.0393, 0.5731], ["Be", 0.7453, 0.2158, 0.9172], ["O", 0.0362, 0.9061, 0.8607], ["Be", 0.6316, 0.4122, 0.4948], ["Be", 0.079, 0.4471, 0.7733], ["Be", 0.0869, 0.0081, 0.9199], ["O", 0.7531, 0.5482, 0.7767], ["O", 0.7408, 0.3476, 0.4461]]}, "run_times": ["r²SCAN and HSE06 on the channel's crystal in our DFT code (8 atoms): 8 s on 16 vCPUs (Intel Xeon).", "melt, quench and vibrations of the glass with PET-MAD, 6 runs (147 atoms): 2,526 to 6,368 s each on 4 vCPUs (AMD EPYC).", "r²SCAN relaxation of the glass in our DFT code, 6 runs (147 atoms): 114 to 233 s each on 16 vCPUs (AMD EPYC).", "levels of the glass in our DFT code, once with HSE06 and twice with dielectric-dependent PBE0, 6 runs (147 atoms): 139 to 283 s each on 16 vCPUs (AMD EPYC, Intel Xeon).", "melt and quench of the insulator on the channel with PET-MAD, 10 runs (306 atoms): 818 to 2,389 s each on 16 vCPUs (AMD EPYC, Intel Xeon).", "r²SCAN relaxation of the stack in our DFT code, 10 runs (402 atoms): 170 to 422 s each on 16 vCPUs (AMD EPYC, Intel Xeon)."]}